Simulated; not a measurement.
{"formula": "RuGa", "space_group": "C2/m", "property": "Mössbauer parameters", "of": {"nucleus": "99Ru"}, "method": {"name": "r²SCAN", "program": "dft", "known_error": "In our tests its isomer shifts missed 11 measured ones by 0.06 mm/s on average, of a range of 1.9."}, "notes": ["The parameters are for atoms at rest. Velocities are for the γ ray of 89.4 keV. The coupling is eQVzz, for the excited level's tabulated quadrupole moment Q of +231 mb (Stone, IAEA, INDC(NDS)-0833, 2021).", "The isomer shift is against Ru metal, from the density at the nucleus by a straight line that is fitted to the measured shifts of 11 sites. Four of those are complex ions, which we calculated in salts of our own choice. We haven't compared this nucleus's calculated couplings with measured ones."], "caution": "The crystal's structure or ground state is in some doubt; see the notes after the results.", "structure": {"cell": {"a": 9.341, "b": 2.881, "c": 4.342, "beta": 108.52}, "sites": [["Ru", "4i", 0.1327, 0, 0.3047], ["Ga", "4i", 0.386, 0, 0.1999]], "relaxed_in": "r²SCAN", "starting_structure": "a calculated one from the Alexandria database"}, "values": {"sites": {"Ru": {"isomer_shift_mm_per_s": -0.41, "quadrupole_coupling_mm_per_s": -0.07, "Vzz_1e21_V_per_m2": -0.86, "asymmetry": 0.49, "Vzz_axis": "at 19° to its shortest bond (to Ga)"}}}, "ground_state": {"method": "r²SCAN", "program": "dft", "energy_above_hull_meV_per_atom": 67, "magnetic_order": "none"}, "notes_on_the_results": {"notes": ["By Löwdin's projections, Ru's d orbitals hold 7.44 electrons, and dxy + dx²−y² − (dxz + dyz)/2 − dz² is −0.31, with z along the axis of Vzz. These counts move charge from anions to cations, so they compare only between sites with like neighbours, and to about 0.03 electron. A positive imbalance makes Vzz more positive, but uneven p orbitals, which aren't counted, often outweigh it.", "The remaining notes are on the crystal's structure and ground state.", "Another structure of this formula, a measured one (COD 1523920) in space group Pm-3m, lies 63 meV per atom below the crystal."]}, "run_times": {"this_property": ["r²SCAN single point with electric field gradients, 2 runs (4 atoms): 22 s (7,695 k-points) and 43 s (19,773 k-points) on 16 vCPUs (Intel Xeon).", "r²SCAN single point (4 atoms, 4,096 k-points): 20 s on 16 vCPUs (Intel Xeon).", "Together these used 23 vCPU-minutes."]}}